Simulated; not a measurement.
{"material": "W(110) on Ti-ended TiB₂(0001) (aluminium diboride structure)", "family": "metal films on borides", "design": {"metal": "W(110)", "substrate": "TiB2(0001):Ti"}, "interface": "W(110) on Ti-ended TiB₂(0001) (aluminium diboride structure)", "metal_structure": "bcc", "model": "A clean film on a clean face, at 0 K. It is strained to a common cell with at least six of its atoms to a layer, and never to a smaller one or a multiple of that, even where the two lattices match, so it usually meets the face at many different sites. The work of adhesion is the work to part them, or twice the metal's surface energy if that is less. The contact angle follows from it by the Young–Dupré equation.", "method": "r²SCAN+rVV10 with PAW at 450 eV, in the DFT code. The learned potential PET-MAD searched for the face's reconstruction and the film's placing, and DFT relaxed the lowest that it found, with the ceramic's lower half held and the film's outer layers rigid. There is no dipole correction. Each material's crystal and surface energy, and an insulator's band edges, were calculated once beforehand, and aren't among this design's timed runs.", "check_against_measurements": {"summary": "The work of adhesion was compared with published wetting, mostly read at second hand (Samsonov 1973, Passerone 2006 and 2007, and others). Nearly all is of liquid drops, whose works were divided by 0.78, the median ratio of the liquids' measured tensions to the calculated surface energies. On 18 pairs, changes were 1.21 J/m² off, against 1.36 for predicting none. All 18 were calculated to wet fully, though 13 were measured at over 90°, perhaps on oxidised faces. Each value is then twice the metal's surface energy, whatever the substrate. With one disputed pair, Cu on TiB₂, the method is no better than predicting no change. The height is unchecked. Those pairs are all on TiB₂, ZrB₂ and HfB₂, so the other borides are unchecked, as are films of Sb, Bi and compounds.", "properties": {"work of adhesion": {"bar": "missed, with an error in a change of 1.21 J/m² where at most 0.45 was allowed, and 55% of signs right where 80% were needed", "least_change_taken_as_resolved": "1.3 J/m²"}}}, "work_of_adhesion_J_per_m2": 6.14, "work_to_part_J_per_m2": 6.14, "work_to_part_before_sides_relax_J_per_m2": 6.26, "work_to_part_by_PET_MAD_J_per_m2": 5.9, "contact_angle_degrees": 55, "metal_surface_energy_J_per_m2": 3.91, "ceramic_surface_energy_mean_of_both_faces_J_per_m2": 4.68, "first_layer_above_highest_ceramic_atom_angstrom": 2.32, "first_layer_to_nearest_ceramic_atom": {"W–Ti": {"least_angstrom": 2.71, "mean_angstrom": 2.73}, "W–B": {"least_angstrom": 3.94, "mean_angstrom": 3.95}}, "in_the_top_angstrom_of_a_cell_of_the_bare_face": "1 Ti", "area_angstrom2": 71.2, "film_principal_strains": [0.0141, -0.0064], "angle_as_laid_between_film_shortest_in_plane_bond_and_face_shortest_repeat_degrees": 0.0, "k_mesh": [5, 2, 1], "structure_relaxed_by_PET_MAD": {"cell_angstrom": [[4.534, 2.618, 0.0], [-9.068, 10.47, 0.0], [0.0, 0.0, 28.012]], "elements": ["Ti", "Ti", "Ti", "Ti", "Ti", "Ti", "Ti", "Ti", "Ti", "B", "B", "B", "B", "B", "B", "B", "B", "B", "B", "B", "B", "B", "B", "B", "B", "B", "B", "Ti", "Ti", "Ti", "Ti", "Ti", "Ti", "Ti", "Ti", "Ti", "B", "B", "B", "B", "B", "B", "B", "B", "B", "B", "B", "B", "B", "B", "B", "B", "B", "B", "Ti", "Ti", "Ti", "Ti", "Ti", "Ti", "Ti", "Ti", "Ti", "B", "B", "B", "B", "B", "B", "B", "B", "B", "B", "B", "B", "B", "B", "B", "B", "B", "B", "W", "W", "W", "W", "W", "W", "W", "W", "W", "W", "W", "W", "W", "W", "W", "W", "W", "W", "W", "W", "W", "W", "W", "W", "W", "W", "W", "W", "W", "W", "W", "W", "W", "W", "W", "W", "W", "W", "W", "W"], "positions_angstrom": [[-5.975, 10.552, 13.481], [-4.562, 7.817, 13.468], [-2.996, 10.502, 13.467], [-3.088, 5.157, 13.48], [-1.58, 7.773, 13.48], [-1.508, 2.622, 13.479], [-0.035, 5.192, 13.478], [-8.995, 10.555, 13.48], [1.554, 2.669, 13.478], [-6.028, 8.736, 11.88], [-4.566, 6.084, 11.892], [-3.034, 8.715, 11.889], [-3.043, 3.477, 11.87], [-1.545, 6.084, 11.882], [3.042, 3.509, 11.865], [-0.0, 3.493, 11.865], [-4.501, 11.368, 11.874], [1.544, 0.9, 11.868], [-4.525, 9.61, 11.888], [-3.056, 6.958, 11.874], [-6.064, 6.971, 11.88], [-1.53, 4.349, 11.865], [-0.032, 6.957, 11.868], [0.022, 1.763, 11.872], [1.513, 4.364, 11.865], [-7.525, 9.624, 11.893], [3.057, 1.772, 11.884], [-6.031, 10.48, 10.266], [-4.54, 7.85, 10.267], [-3.017, 10.475, 10.267], [-3.038, 5.228, 10.263], [-1.526, 7.846, 10.266], [-1.511, 2.619, 10.258], [-0.01, 5.232, 10.26], [0.016, 0.01, 10.263], [1.522, 2.624, 10.26], [-6.045, 8.725, 8.652], [-4.534, 6.108, 8.652], [-3.022, 8.725, 8.652], [-3.022, 3.49, 8.652], [-1.511, 6.108, 8.652], [3.022, 3.49, 8.652], [0.0, 3.49, 8.652], [-4.534, 11.343, 8.652], [1.511, 0.872, 8.652], [-4.534, 9.598, 8.652], [-3.022, 6.98, 8.652], [-6.045, 6.98, 8.652], [-1.511, 4.363, 8.652], [0.0, 6.98, 8.652], [0.0, 1.745, 8.652], [1.511, 4.363, 8.652], [-7.556, 9.598, 8.652], [3.023, 1.745, 8.652], [-6.045, 10.47, 6.996], [-4.534, 7.853, 6.996], [-3.022, 10.47, 6.996], [-3.022, 5.235, 6.996], [-1.511, 7.853, 6.996], [-1.511, 2.618, 6.996], [0.0, 5.235, 6.996], [0.0, 0.0, 6.996], [1.511, 2.618, 6.996], [-6.045, 8.725, 5.5], [-4.534, 6.108, 5.5], [-3.022, 8.725, 5.5], [-3.022, 3.49, 5.5], [-1.511, 6.108, 5.5], [3.022, 3.49, 5.5], [0.0, 3.49, 5.5], [-4.534, 11.343, 5.5], [1.511, 0.872, 5.5], [-4.534, 9.598, 5.5], [-3.022, 6.98, 5.5], [-6.045, 6.98, 5.5], [-1.511, 4.363, 5.5], [0.0, 6.98, 5.5], [0.0, 1.745, 5.5], [1.511, 4.363, 5.5], [-7.556, 9.598, 5.5], [3.023, 1.745, 5.5], [-4.088, 11.374, 15.84], [-0.854, 11.653, 15.824], [-5.895, 13.45, 15.795], [-2.746, 13.714, 15.825], [-7.599, 15.605, 15.784], [-4.484, 15.833, 15.784], [-9.331, 17.73, 15.822], [-6.187, 17.99, 15.794], [-11.211, 19.794, 15.825], [-7.982, 20.073, 15.84], [-2.426, 11.527, 18.062], [-3.772, 9.178, 18.069], [-4.251, 13.622, 18.045], [-5.609, 11.263, 18.053], [-6.042, 15.721, 18.033], [-7.417, 13.362, 18.037], [-7.832, 17.82, 18.044], [-9.201, 15.462, 18.036], [-9.653, 19.916, 18.061], [-11.006, 17.561, 18.052], [-4.002, 11.403, 20.276], [-0.828, 11.665, 20.276], [-5.815, 13.497, 20.276], [-2.642, 13.759, 20.276], [-7.629, 15.591, 20.276], [-4.455, 15.853, 20.276], [-9.442, 17.686, 20.276], [-6.269, 17.947, 20.276], [-11.256, 19.78, 20.276], [-8.082, 20.041, 20.276], [-2.415, 11.534, 22.512], [-3.775, 9.178, 22.512], [-4.228, 13.628, 22.512], [-5.589, 11.272, 22.512], [-6.042, 15.722, 22.512], [-7.402, 13.366, 22.512], [-7.856, 17.816, 22.512], [-9.216, 15.46, 22.512], [-9.669, 19.91, 22.512], [-11.029, 17.555, 22.512]]}, "structure_relaxed_by_DFT": {"cell_angstrom": [[4.534, 2.618, 0.0], [-9.068, 10.47, 0.0], [0.0, 0.0, 28.012]], "elements": ["Ti", "Ti", "Ti", "Ti", "Ti", "Ti", "Ti", "Ti", "Ti", "B", "B", "B", "B", "B", "B", "B", "B", "B", "B", "B", "B", "B", "B", "B", "B", "B", "B", "Ti", "Ti", "Ti", "Ti", "Ti", "Ti", "Ti", "Ti", "Ti", "B", "B", "B", "B", "B", "B", "B", "B", "B", "B", "B", "B", "B", "B", "B", "B", "B", "B", "Ti", "Ti", "Ti", "Ti", "Ti", "Ti", "Ti", "Ti", "Ti", "B", "B", "B", "B", "B", "B", "B", "B", "B", "B", "B", "B", "B", "B", "B", "B", "B", "B", "W", "W", "W", "W", "W", "W", "W", "W", "W", "W", "W", "W", "W", "W", "W", "W", "W", "W", "W", "W", "W", "W", "W", "W", "W", "W", "W", "W", "W", "W", "W", "W", "W", "W", "W", "W", "W", "W", "W", "W"], "positions_angstrom": [[-5.992, 10.538, 13.469], [-4.558, 7.827, 13.456], [-3.007, 10.488, 13.455], [-3.081, 5.157, 13.47], [-1.569, 7.78, 13.469], [-1.51, 2.62, 13.464], [-0.034, 5.188, 13.466], [-9.01, 10.549, 13.47], [1.546, 2.668, 13.466], [-6.035, 8.731, 11.89], [-4.561, 6.084, 11.891], [-3.033, 8.713, 11.89], [-3.041, 3.476, 11.882], [-1.541, 6.084, 11.888], [3.04, 3.505, 11.879], [-0.0, 3.491, 11.878], [-4.508, 11.364, 11.888], [1.539, 0.896, 11.884], [-4.528, 9.607, 11.89], [-3.051, 6.958, 11.887], [-6.06, 6.971, 11.889], [-1.528, 4.348, 11.879], [-0.029, 6.956, 11.883], [0.019, 1.759, 11.883], [1.512, 4.363, 11.878], [-7.533, 9.619, 11.891], [3.051, 1.768, 11.889], [-6.037, 10.478, 10.268], [-4.538, 7.849, 10.269], [-3.02, 10.473, 10.269], [-3.034, 5.226, 10.265], [-1.521, 7.844, 10.268], [-1.511, 2.618, 10.262], [-0.008, 5.23, 10.263], [0.011, 0.008, 10.266], [1.52, 2.623, 10.263], [-6.045, 8.725, 8.652], [-4.534, 6.108, 8.652], [-3.022, 8.725, 8.652], [-3.022, 3.49, 8.652], [-1.511, 6.108, 8.652], [3.022, 3.49, 8.652], [0.0, 3.49, 8.652], [-4.534, 11.343, 8.652], [1.511, 0.872, 8.652], [-4.534, 9.598, 8.652], [-3.022, 6.98, 8.652], [-6.045, 6.98, 8.652], [-1.511, 4.363, 8.652], [0.0, 6.98, 8.652], [0.0, 1.745, 8.652], [1.511, 4.363, 8.652], [-7.556, 9.598, 8.652], [3.023, 1.745, 8.652], [-6.045, 10.47, 6.996], [-4.534, 7.853, 6.996], [-3.022, 10.47, 6.996], [-3.022, 5.235, 6.996], [-1.511, 7.853, 6.996], [-1.511, 2.618, 6.996], [0.0, 5.235, 6.996], [0.0, 0.0, 6.996], [1.511, 2.618, 6.996], [-6.045, 8.725, 5.5], [-4.534, 6.108, 5.5], [-3.022, 8.725, 5.5], [-3.022, 3.49, 5.5], [-1.511, 6.108, 5.5], [3.022, 3.49, 5.5], [0.0, 3.49, 5.5], [-4.534, 11.343, 5.5], [1.511, 0.872, 5.5], [-4.534, 9.598, 5.5], [-3.022, 6.98, 5.5], [-6.045, 6.98, 5.5], [-1.511, 4.363, 5.5], [0.0, 6.98, 5.5], [0.0, 1.745, 5.5], [1.511, 4.363, 5.5], [-7.556, 9.598, 5.5], [3.023, 1.745, 5.5], [-4.056, 11.392, 15.804], [-0.84, 11.663, 15.79], [-5.88, 13.466, 15.779], [-2.72, 13.733, 15.803], [-7.602, 15.6, 15.761], [-4.48, 15.837, 15.762], [-9.356, 17.708, 15.801], [-6.2, 17.973, 15.776], [-11.231, 19.778, 15.791], [-8.015, 20.05, 15.806], [-2.422, 11.521, 18.014], [-3.771, 9.177, 18.019], [-4.241, 13.624, 17.995], [-5.601, 11.259, 18.002], [-6.039, 15.72, 17.985], [-7.409, 13.365, 17.988], [-7.836, 17.815, 17.994], [-9.203, 15.456, 17.988], [-9.654, 19.92, 18.012], [-11.009, 17.562, 18.0], [-3.998, 11.401, 20.226], [-0.824, 11.663, 20.226], [-5.812, 13.495, 20.226], [-2.638, 13.757, 20.226], [-7.625, 15.589, 20.226], [-4.452, 15.851, 20.226], [-9.439, 17.683, 20.226], [-6.265, 17.945, 20.226], [-11.252, 19.777, 20.226], [-8.079, 20.039, 20.226], [-2.411, 11.532, 22.462], [-3.771, 9.176, 22.462], [-4.225, 13.626, 22.462], [-5.585, 11.27, 22.462], [-6.038, 15.72, 22.462], [-7.398, 13.364, 22.462], [-7.852, 17.814, 22.462], [-9.212, 15.458, 22.462], [-9.665, 19.908, 22.462], [-11.026, 17.552, 22.462]]}, "run_times": ["search of a film's placings with PET-MAD (121 atoms): 39 s on 16 vCPUs (Intel Xeon).", "r²SCAN+rVV10 relaxation of a slab, 5 runs (40 to 121 atoms): 22 to 143 s each on 16 vCPUs (AMD EPYC)."]}